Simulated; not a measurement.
{"material": "WTeS on MoSeTe", "family": "stacked monolayers of transition-metal dichalcogenides", "design": {"first": "MoSeTe", "second": "WTeS"}, "what": "The band offsets of one monolayer on another. The barrier for an electron is the second sheet's conduction edge less the first's, and for a hole the first's valence edge less the second's. Where a sheet's two faces are of different elements, the one named last faces the other sheet. A polar sheet's free structure may be given either way up. No sheet's stability was tested. Structures are Cartesian, in Å.", "method": "Each free sheet is relaxed in r²SCAN+rVV10 within its structure type, after a rough relaxation in PBEsol. Its band edges against the vacuum are HSE06's, with r²SCAN's shift by spin–orbit coupling. A slightly strained common cell, relaxed in r²SCAN+rVV10, adds the dipole that joining makes. It stands for a twisted or incommensurate stack, on which the spacing and binding depend. The sheets' mixing of states and screening of each other are left out, as are excitons, and an alloy is one ordered cell. All is in VASP, without spin polarisation.", "check_against_measurements": {"summary": "Five measured barriers for electrons, all between dichalcogenides of Mo, W or Pt, were missed by 0.07 eV on average, and the difference between two that share a sheet by 0.13 eV, against 0.29 for predicting no change. Three are differences of excitons' energies that neglect their binding, so are probably too small (Baranowski 2017, Catanzaro 2023, Zhao 2024), one is converted from a valence offset (Li 2021, with Goryca 2019's gaps), and the only one from tunnelling spectra was missed by 0.26 eV (Zhang 2025). No polar sheet, no sheet of Zr, Hf or Pd, and no gap or binding energy was checked.", "properties": {"barrier for electrons": {"bar": "missed, with only five measured junctions and four independent changes, where it asks for six of each (their error in a change was 0.13 eV, against 0.29 for predicting none)", "least_change_taken_as_resolved": "0.3 eV"}}, "failed": {"barrier for holes": "an error in a change of 1.12 eV, against a bar of 0.35 and 1.07 for predicting no change, mostly through three doubtful measurements among nine"}}, "first": {"name": "MoSeTe", "formula": "MoTeSe", "structure_type": "trigonal prisms, like MoS₂", "edges_against_the_facing_vacuum_eV": {"r2SCAN": {"valence": -4.926, "conduction": -3.547}, "HSE06": {"valence": -5.104, "conduction": -3.388}, "HSE06_with_spin_orbit_shift": {"valence": -4.988, "conduction": -3.395}}, "edges_in_this_cell's_zone": ["K", "K"], "gap_eV": 1.592, "least_direct_gap_eV": 1.592, "vacuum_rise_from_far_to_facing_side_eV": -0.82, "before_relaxing": {"symbols": ["Se", "Mo", "Te"], "cell": [[3.3536, 0.0, 0.0], [-1.6768, 2.904303, 0.0], [0.0, 0.0, 17.613473]], "positions": [[-0.0, 1.936202, 7.0], [0.0, 0.0, 8.674731], [-0.0, 1.936202, 10.613473]]}, "relaxed": {"symbols": ["Se", "Mo", "Te"], "cell": [[3.423682, 0.0, 0.0], [-1.711841, 2.964995, 0.0], [0.0, 0.0, 17.458476]], "positions": [[-0.0, 1.976664, 7.0], [-0.0, 0.0, 8.606471], [-0.0, 1.976664, 10.458476]]}}, "second": {"name": "WTeS", "formula": "WTeS", "structure_type": "trigonal prisms, like MoS₂", "edges_against_the_facing_vacuum_eV": {"r2SCAN": {"valence": -5.868, "conduction": -4.512}, "HSE06": {"valence": -6.12, "conduction": -4.383}, "HSE06_with_spin_orbit_shift": {"valence": -6.078, "conduction": -4.428}}, "edges_in_this_cell's_zone": ["0.06 Å⁻¹ from Γ", "K"], "gap_eV": 1.649, "least_direct_gap_eV": 1.746, "vacuum_rise_from_far_to_facing_side_eV": 1.481, "before_relaxing": {"symbols": ["S", "W", "Te"], "cell": [[3.1702, 0.0, 0.0], [-1.5851, 2.745474, 0.0], [0.0, 0.0, 17.635568]], "positions": [[0.0, 1.830316, 7.0], [0.0, 0.0, 8.583144], [0.0, 1.830316, 10.635568]]}, "relaxed": {"symbols": ["S", "W", "Te"], "cell": [[3.349885, 0.0, 0.0], [-1.674943, 2.901086, 0.0], [0.0, 0.0, 17.371237]], "positions": [[-0.0, 1.934057, 7.0], [-0.0, 0.0, 8.476005], [-0.0, 1.934057, 10.371237]]}}, "alignment": "type II, with electrons in WTeS and holes in MoSeTe, 0.70 eV apart", "barriers_from_first_into_second_eV": {"electron": -0.893, "hole": 0.951}, "stack": {"principal_strains": [[-0.0107, -0.0107], [0.0111, 0.0111]], "spacing_A": 3.625, "rigid_binding_meV_per_A2": 17.97, "rise_of_second_sheet_by_the_dipole_eV": 0.14, "before_relaxing": {"symbols": ["Se", "Mo", "Te", "Se", "Mo", "Te", "Se", "Mo", "Te", "Se", "Mo", "Te", "Se", "Mo", "Te", "Se", "Mo", "Te", "Se", "Mo", "Te", "S", "W", "Te", "S", "W", "Te", "S", "W", "Te", "S", "W", "Te", "S", "W", "Te", "S", "W", "Te", "S", "W", "Te"], "cell": [[8.961118, 0.0, 0.0], [-4.480559, 7.760557, 0.0], [0.0, 0.0, 24.321713]], "positions": [[3.840478, 0.739101, 7.0], [5.760719, 1.108651, 8.606471], [3.840478, 0.739101, 10.458476], [3.200399, 4.065054, 7.0], [5.120639, 4.434604, 8.606471], [3.200399, 4.065054, 10.458476], [0.640079, 1.847752, 7.0], [2.560319, 2.217302, 8.606471], [0.640079, 1.847752, 10.458476], [2.560319, 7.391007, 7.0], [0.0, 0.0, 8.606471], [2.560319, 7.391007, 10.458476], [-0.0, 5.173705, 7.0], [1.92024, 5.543255, 8.606471], [-0.0, 5.173705, 10.458476], [6.400798, 2.956403, 7.0], [-0.64008, 3.325953, 8.606471], [6.400798, 2.956403, 10.458476], [-3.2004, 6.282356, 7.0], [-1.280159, 6.651906, 8.606471], [-3.2004, 6.282356, 10.458476], [5.430639, 0.909101, 13.950476], [6.710798, 2.387302, 15.426481], [5.430639, 0.909101, 17.321713], [2.870319, 3.126403, 13.950476], [4.150479, 4.604604, 15.426481], [2.870319, 3.126403, 17.321713], [-2.250319, 7.561007, 13.950476], [3.510399, 1.278651, 15.426481], [-2.250319, 7.561007, 17.321713], [0.31, 5.343705, 13.950476], [1.59016, 6.821906, 15.426481], [0.31, 5.343705, 17.321713], [-0.33008, 2.017752, 13.950476], [0.95008, 3.495953, 15.426481], [-0.33008, 2.017752, 17.321713], [3.510399, 6.452356, 13.950476], [0.31, 0.17, 15.426481], [3.510399, 6.452356, 17.321713], [6.070719, 4.235054, 13.950476], [-1.610239, 5.713255, 15.426481], [6.070719, 4.235054, 17.321713]]}, "relaxed": {"symbols": ["Se", "Mo", "Te", "Se", "Mo", "Te", "Se", "Mo", "Te", "Se", "Mo", "Te", "Se", "Mo", "Te", "Se", "Mo", "Te", "Se", "Mo", "Te", "S", "W", "Te", "S", "W", "Te", "S", "W", "Te", "S", "W", "Te", "S", "W", "Te", "S", "W", "Te", "S", "W", "Te"], "cell": [[8.961118, 0.0, 0.0], [-4.480559, 7.760557, 0.0], [0.0, 0.0, 24.457601]], "positions": [[3.840308, 0.739068, 7.000809], [5.760185, 1.108455, 8.618939], [3.840276, 0.74013, 10.490263], [3.20051, 4.065329, 7.000682], [5.121452, 4.434644, 8.619281], [3.201949, 4.068105, 10.486303], [0.64017, 1.847541, 7.000606], [2.56125, 2.217853, 8.618804], [0.644336, 1.847504, 10.486009], [2.560435, 7.390986, 7.000709], [-1.4e-05, -0.000432, 8.619747], [2.557773, 7.393454, 10.488743], [-0.000111, 5.173715, 7.0], [1.920152, 5.544141, 8.618321], [-0.002291, 5.172335, 10.480878], [6.400912, 2.956341, 7.000783], [-0.639978, 3.324702, 8.618125], [6.401052, 2.952978, 10.489219], [-3.200496, 6.282458, 7.000661], [-1.281334, 6.65236, 8.618907], [-3.201363, 6.280868, 10.489784], [5.432982, 0.909725, 14.108428], [6.709674, 2.388235, 15.576731], [5.430522, 0.908985, 17.456224], [2.868884, 3.122736, 14.113982], [4.150139, 4.604133, 15.576248], [2.870025, 3.126617, 17.45687], [-2.248138, 7.561935, 14.11018], [3.510334, 1.278067, 15.576358], [-2.250502, 7.560766, 17.456327], [0.3125, 5.344797, 14.120304], [1.591112, 6.821828, 15.576666], [0.309944, 5.343623, 17.457601], [-0.334722, 2.019414, 14.114407], [0.94991, 3.496137, 15.577097], [-0.329888, 2.017745, 17.456519], [3.511478, 6.450223, 14.111266], [0.310706, 0.170045, 15.574742], [3.510402, 6.452566, 17.456365], [6.069128, 4.236689, 14.110583], [-1.610447, 5.713022, 15.576483], [6.070838, 4.235031, 17.456733]]}}, "run_times": ["r²SCAN+rVV10 relaxation of a free sheet in VASP, on 9×9 k-points (3 atoms): 276 s on 16 vCPUs (Intel Xeon).", "r²SCAN and HSE06 bands of a free sheet in VASP, on 18×18 k-points, 2 runs (3 atoms): 312 to 421 s each on 16 vCPUs (AMD EPYC, Intel Xeon).", "r²SCAN bands of a free sheet with spin–orbit coupling in VASP, on 36×36 k-points, 2 runs (3 atoms): 406 to 416 s each on 16 vCPUs (Intel Xeon).", "r²SCAN+rVV10 relaxation of a free sheet in VASP, on 10×10 k-points (3 atoms): 247 s on 16 vCPUs (Intel Xeon).", "r²SCAN+rVV10 search for the stack's spacing in VASP, on 3×3 k-points (42 atoms): 1,365 s on 16 vCPUs (AMD EPYC).", "r²SCAN+rVV10 relaxation of the stack in VASP, on 3×3 k-points (42 atoms): 1,600 s on 16 vCPUs (AMD EPYC).", "r²SCAN+rVV10 energy and dipole of the stack in VASP, on 3×3 k-points (42 atoms): 834 s on 16 vCPUs (Intel Xeon).", "r²SCAN+rVV10 energy and dipole of the stack's lower sheet in VASP, on 3×3 k-points (21 atoms): 878 s on 16 vCPUs (AMD EPYC).", "r²SCAN+rVV10 energy and dipole of the stack's upper sheet in VASP, on 3×3 k-points (21 atoms): 406 s on 16 vCPUs (AMD EPYC)."]}